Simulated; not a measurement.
{"formula": "LiLa(CO3)2", "space_group": "C2/c", "property": "refractive index and optical absorption", "method": {"name": "r²SCAN by independent particles, moved to HSE06's gap, without excitons, local fields, phonons or spin–orbit coupling", "program": "dft", "known_error": "In our tests on 54 crystals with direct gaps over 1.2 eV, it missed the refractive index measured below the gap by 3% on average, while Abbe numbers were about a quarter too high, and absorption near the edge was often only half the measured."}, "notes": ["Local fields, which are strong in a molecule or a molecular ion, would lower the index most along its bonds, and can halve the birefringence, though they hardly changed a carbonate's. r²SCAN misplaces the f levels of La, so the transitions from or to them are unreliable.", "The onsets share the error of HSE06's gap. In our tests on 19 crystals other than halides to which it gave over 6 eV, HSE06 missed the measured gap, mostly an edge of absorption, by 0.65 eV on average, and was usually too narrow.", "Coordinates of k are in the reciprocal axes of the conventional cell.", "The remaining notes are on the crystal's structure and ground state.", "The gap in r²SCAN is typically 20 to 30% too narrow, by our tests."], "structure": {"cell": {"a": 10.175, "b": 7.874, "c": 6.884, "beta": 124.78}, "sites": [["Li", "4e", 0, 0.2475, 0.25], ["La", "4e", 0, 0.8053, 0.25], ["C", "8f", 0.2321, 0.4425, 0.6273], ["O", "8f", 0.1211, 0.0852, 0.1961], ["O", "8f", 0.1237, 0.3308, 0.5592], ["O", "8f", 0.2029, 0.4147, 0.0211]], "relaxed_in": "r²SCAN", "starting_structure": "a calculated one from the Materials Project"}, "values": {"refractive_index_at_long_wavelengths": 1.69, "electronic_permittivity": 2.85, "refractive_index_at_589_nm": 1.7, "refractive_index_at_589_nm_by_polarisation": {"at 7° from c": 1.61, "along b": 1.74, "nearly perpendicular to the bc plane": 1.76}, "birefringence_at_long_wavelengths": 0.145, "birefringence_at_589_nm": 0.15, "abbe_number": 65, "onset_of_direct_absorption_at_1_per_μm_eV": 7.08, "onset_above_band_gap_eV": 0.16, "onset_of_direct_absorption_at_10_per_μm_eV": 7.2, "direct_absorption_at_589_nm_per_μm": 0, "efficiency_of_an_ideal_solar_cell_0.5_μm_thick_by_direct_absorption_percent": 0.0}, "ground_state": {"method": "r²SCAN", "program": "dft", "energy_above_hull_meV_per_atom": 0, "magnetic_order": "none"}, "notes_on_the_results": {"notes": ["Every transition is moved up by 1.93 eV, which makes the least direct gap 7.00 eV, as in HSE06. The band gap in HSE06 is 6.91 eV, and without phonons nothing is absorbed between the two.", "The transition across r²SCAN's least direct gap, at a point near k = (0, 0.81, 0), is forbidden or nearly so: its Kane energy 2|p|²/m is under 0.01 eV. The first transition at that point whose mean Kane energy is 1 eV or more lies 2.56 eV higher.", "Some polarisation reaches 1 per μm at 7.05 eV, and at 7.14 eV all of them do, a spread of 0.09 eV. The first polarisation lies at 47° from a and the last at 15° from c, 88° apart.", "Up to 14 eV, the mean ε₂, smoothed, has peaks of 0.71 at 7.4 eV, 1.8 at 8.4 eV and 5.0 at 9.7 eV."]}, "run_times": {"this_property": ["HSE06 single point with band energies (20 atoms, 3×3×3 k-mesh, bands at 6 k-points): 17 s on 16 vCPUs (AMD EPYC).", "r²SCAN single point with independent-particle optics, 2 runs (20 atoms, 72 k-points): 25 s (1 k-point for the optics, 59 empty bands) and 8.1 min (77 empty bands) on 4 vCPUs (AMD EPYC).", "Together these used 39 vCPU-minutes."]}}